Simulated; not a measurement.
{"formula": "Hg3(BO3)2", "space_group": "R-3c", "property": "dielectric response", "method": {"name": "r²SCAN perturbation theory for the field, and r²SCAN+rVV10 finite displacements for the vibrations, at 0 K", "program": "dft", "known_error": "In our tests against measurements, in r²SCAN, electronic permittivities of main-group and closed-shell compounds were typically 4% too high (65 crystals), and static ones under 20 were 4% off (85, mostly measured at room temperature)."}, "notes": ["The indices and the reflectance, at normal incidence, hold well below the gap and above the vibrations, and the polarisability is by Clausius and Mossotti's relation. A single permittivity is a mean over directions, and the single index and the reflectance follow from the mean electronic permittivity. The principal indices are listed lowest first, and the birefringence is their spread.", "Tensors have x along a and y in the plane of a and b, and a Born tensor is that of the atom at its site's listed position, with a row for each direction of the field.", "The listed frequencies are harmonic, at Γ and transverse, with each degenerate set given once. Stability away from Γ wasn't calculated.", "The values leave out spin–orbit coupling.", "The remaining notes are on the crystal's structure and ground state.", "The gap in r²SCAN+rVV10 is typically 20 to 30% too narrow, by our tests."], "caution": "The crystal's structure or ground state is in some doubt; see the notes after the results.", "structure": {"cell": {"a": 8.983, "c": 12.519}, "sites": [["Hg", "18e", 0.358, 0, 0.25], ["B", "12c", 0, 0, 0.1149], ["O", "36f", 0.0768, 0.1761, 0.3855]], "relaxed_in": "r²SCAN+rVV10", "starting_structure": "a measured one from the Crystallography Open Database"}, "values": {"static_permittivity": 7.46, "electronic_permittivity": 4.04, "ionic_permittivity": 3.42, "refractive_index": 2.01, "principal_refractive_indices": [1.784, 2.114, 2.114], "birefringence": 0.33, "reflectance_below_the_gap": 0.113, "electronic_polarisability_Å3_per_formula_unit": 17.5, "static_permittivity_tensor": [[7.41, 0, 0], [0, 7.41, 0], [0, 0, 7.57]], "electronic_permittivity_tensor": [[4.47, 0, 0], [0, 4.47, 0], [0, 0, 3.18]], "born_charges_e": [{"site": "Hg", "mean": 2.14, "tensor": [[1.9, 0, 0], [0, 2.81, -0.33], [0, -0.16, 1.72]]}, {"site": "B", "mean": 2.09, "tensor": [[2.84, -1.03, 0], [1.03, 2.84, 0], [0, 0, 0.59]]}, {"site": "O", "mean": -1.77, "tensor": [[-1.63, -0.48, -0.23], [0.16, -2.62, 0.09], [-0.18, 0.03, -1.05]]}], "infrared_active_frequencies_cm-1": [55, 86, 86, 143, 187, 231, 317, 358, 473, 642, 655, 693, 934, 1258, 1279], "permittivity_that_each_adds": [0.08, 0.12, 0.5, 1.26, 0.02, 0.16, 0.03, 0.67, 0.01, 0.08, 0.04, 0.04, 0.0, 0.2, 0.22], "other_optical_frequencies_cm-1": [53, 66, 67, 73, 84, 85, 106, 114, 165, 188, 208, 225, 317, 377, 411, 451, 466, 651, 664, 688, 692, 707, 929, 951, 953, 1266, 1323], "highest_polar_longitudinal_frequency_cm-1": 1359}, "ground_state": {"method": "r²SCAN+rVV10", "program": "dft", "energy_above_hull_meV_per_atom": 0, "magnetic_order": "none"}, "notes_on_the_results": {"notes": ["Of the 3.42 that the ions add to the mean permittivity, 1.26 comes from the vibration at 143 cm⁻¹ (kinetic energy 70% O, 16% Hg and 15% B), 0.67 from that at 358 cm⁻¹ (67% O, 17% Hg and 15% B) and 0.50 from that at 86 cm⁻¹ (93% Hg). The lowest vibration that adds 0.1 or more is at 86 cm⁻¹ (86% Hg and 14% O), and adds 0.12. The polar vibrations' mean frequency, weighted by what each adds and taken over inverse squares, is 147 cm⁻¹. That leaves out those under 86 cm⁻¹, which together add only 0.08.", "The lowest optical vibration's kinetic energy is 95% Hg, and the highest one's 71% B and 28% O.", "The structure's symmetry forbids piezoelectricity.", "The remaining notes are on the crystal's structure and ground state.", "Learned potentials relaxed some other structures of this formula and put them higher, and DFT didn't calculate them, so one may still be lower."]}, "run_times": {"this_property": ["r²SCAN+rVV10 finite-difference Γ-point phonons with their ground state (22 atoms, 54 k-points): 62 s on 16 vCPUs (AMD EPYC).", "r²SCAN DFPT permittivity and Born charges with their ground state (22 atoms, 54 k-points, further k-points of its own for the field's response): 21 s on 16 vCPUs (AMD EPYC).", "Together these used 22 vCPU-minutes."]}}